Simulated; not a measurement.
{"formula": "TiO2", "space_group": "I4_1/amd", "property": "point defect", "of": {"defect": "interstitial Mo"}, "method": {"name": "DD-RSH-CAM supercell at one k-point, with the atoms relaxed from where r²SCAN left them after a search in PBEsol, and corrected for its size, with r²SCAN's changes of energy in a larger supercell of 144 atoms", "program": "VASP 6.6.1, with our DFT code for the band gap and the permittivities, and pydefect 0.10.1 for the correction", "known_error": "Only four levels of V to Ni in semiconductors were checked, which were 0.5 eV from measured ones on average and up to 1.2; those tests had no larger supercell, no relaxation in the hybrid and no 4d or 5d guest. This method failed a later check on impurities of many sorts, though it would have passed without the cases in Ge. It missed 6 of 24 measured levels, and we allowed at most a fifth. With each missed one put at a band edge, it was off by 19% of the gap on average, and a guess of mid-gap by 28%. That leaves out 82 more, which it hadn't settled or hadn't been run for. Of the 17 in hosts other than Ge it missed 3, and was off by 14%, against that guess's 25%."}, "notes": ["Charges from +6 to +2 were calculated, in a supercell of 72 atoms whose images lie 9.6 Å apart. There, at one mean-value k-point, away from Γ, VASP relaxed 20 defect structures with PBEsol, and then, with r²SCAN, the best at each charge that the defect held. A relaxation stops, often at its first step in the second functional, once it is predicted to gain under 4 meV more in the first or 8 meV in the second, and that gain is counted. One that runs out of steps may have up to 50 meV left. The size correction (after Kumagai and Oba) uses a static permittivity of 27 to 57 by axis.", "Each charge's spin was chosen at a k-point that splits degenerate levels, and in PBEsol unless another came close there, so a higher one may be the true one. Only its likeliest places were calculated, so a lower one may have been missed. Only the nearest neighbours are listed, so longer bonds may be left out.", "The remaining notes are on the crystal's structure and ground state.", "The gap in r²SCAN is typically 20 to 30% too narrow, by our tests."], "caution": "Some of these results are doubtful; see the notes after them.", "structure": {"origin_choice": 2, "cell": {"a": 3.778, "c": 9.583}, "sites": [["Ti", "4a", 0, 0.75, 0.125], ["O", "8e", 0, 0.25, 0.0823]], "relaxed_in": "r²SCAN", "starting_structure": "a measured one from the Crystallography Open Database"}, "values": {"host_band_gap_eV": 4.64, "stable_charges": null, "transition_levels": [{"charges": "+6/+5", "above_valence_band_eV": 2.09, "below_conduction_band_eV": 2.56}, {"charges": "+5/+4", "above_valence_band_eV": 2.89, "below_conduction_band_eV": 1.75}, {"charges": "+4/+3", "above_valence_band_eV": 3.58, "below_conduction_band_eV": 1.06}, {"charges": "+3/+2", "above_valence_band_eV": 3.91, "below_conduction_band_eV": 0.73}, {"charges": "+2/+1", "above_valence_band_eV": null, "below_conduction_band_eV": null}, {"charges": "+1/0", "above_valence_band_eV": null, "below_conduction_band_eV": null}], "capture_of_a_carrier": {"charge_before": 6, "captures": "electron", "zero_phonon_line_eV": 2.56, "relaxation_energy_eV": 1.02, "mean_phonon_energy_meV": 94, "huang_rhys_factor": 10.9, "classical_barrier_to_nonradiative_capture_eV": 0.58, "emission_peak_if_radiative_eV": 1.54, "emission_width_at_300_K_eV": 0.75}}, "ground_state": {"method": "r²SCAN", "program": "our DFT code", "energy_above_hull_meV_per_atom": 0, "magnetic_order": "none"}, "notes_on_the_results": {"notes": ["VASP then relaxed the perfect cell and five of the defect's structures in DD-RSH-CAM, on the same lattice. The perfect cell's atoms moved by up to 0.02 Å, which gained 0.13 eV, and the defect's structures were given the same moves beforehand. The valence-band top is the perfect cell's highest level, moved by r²SCAN's step from its k-point to the true top. The gap of 4.64 eV is DD-RSH-CAM's by our DFT code on r²SCAN's structure, plus the 0.07 eV by which relaxing widened it at the cell's k-point. DD-RSH-CAM's share of exact exchange falls from 100% at short range to 17% at long range, which is the inverse of the crystal's electronic permittivity, and is half way between at 0.3 Å. Where a band edge is made of d levels whose shell isn't full, DD-RSH-CAM's gap can be far too wide: by 1 to 3 eV in the monoxides from MnO to NiO (Liu et al., 2020, J. Phys.: Condens. Matter 32, 015502). In our tests it is 0.7 eV too wide in TiO₂, whose shell is empty, and in LiCoO₂, whose cobalt has no moment, it is 6.5 eV where HSE06 gives 4.2.", "With r²SCAN, VASP also relaxed the states that are stable or nearly so in a larger supercell, of 144 atoms whose images lie 12.2 Å apart, and corrected them likewise. That changed their energies by +0.30 eV at +6, +0.12 eV at +5, +0.13 eV at +4, +0.05 eV at +3 and −0.02 eV at +2. DD-RSH-CAM wasn't run in that cell, and its energies at those charges are given the same changes. A still larger cell might move a level by up to as much again, either way.", "As the Fermi level rises through the gap, the defect's charge seems to go from +6 to +5, then +4, then +3, then +2, then +1, then 0. (+6/+5) lies 2.09 eV above the valence-band top and 2.56 eV below the conduction-band bottom. (+5/+4) lies 2.89 eV above the valence-band top and 1.75 eV below the conduction-band bottom. (+4/+3) lies 3.58 eV above the valence-band top and 1.06 eV below the conduction-band bottom. (+3/+2) lies 3.91 eV above the valence-band top and 0.73 eV below the conduction-band bottom. (+2/+1) isn't settled: at a charge of +1, its electron might trap itself in so polar a crystal, and no distortion that would trap it was calculated. (+1/0) isn't settled: at a charge of +1, its electron might trap itself in so polar a crystal, and no distortion that would trap it was calculated. It isn't known whether the defect can turn negative.", "Counting from the valence-band top, the study from r²SCAN's energies, in HSE06's gap of 3.6 eV, has (+6/+5) at 1.94 eV; (+5/+4) at 2.44 eV; (+4/+3) at 2.72 eV; (+3/+2) at 3.00 eV; (+2/+1) not settled; (+1/0) not settled. That puts (+6/+5) 1.70 eV, (+5/+4) 1.20 eV, (+4/+3) 0.92 eV and (+3/+2) 0.64 eV below HSE06's conduction-band bottom. Not all of that study's levels are settled.", "At a charge of +4, with two unpaired electrons and 84% of the atoms' spin on one Mo, it has 5 O at 1.88 to 2.02 Å. At a charge of +3, with one unpaired electron and 75% of the atoms' spin on one Mo, it has 5 O at 1.89 to 2.06 Å. At a charge of +5, with one unpaired electron and 80% of the atoms' spin on one Mo, it has 5 O at 1.73 to 1.93 Å. At a charge of +2, it has 5 O at 1.96 to 2.12 Å. At a charge of +6, it has 5 O at 1.73 to 1.86 Å.", "The defect's own relaxation in DD-RSH-CAM gained 0.17 eV at +6, 0.14 eV at +5, 0.10 eV at +4, 0.07 eV at +3 and 0.05 eV at +2.", "At a charge of +6 the defect can capture an electron from the conduction-band bottom, which frees 2.56 eV. The atoms then move, by 1.6 amu^½ Å in mass-weighted distance, and give 1.02 eV to phonons, so the emission peaks at 1.54 eV. Of that relaxation, 0.31 eV is the correction for the cell's size, mostly for the ions' polarisation beyond it. The motion and its forces are only those within the cell. By the forces that set off that motion, the phonons' mean energy is 94 meV, and so the Huang–Rhys factor is 11. That makes the band 0.73 eV wide at half its height in the cold, and 0.75 eV at 300 K. The two states' parabolas cross 0.58 eV up, which is the classical barrier to capture without light. Any error in DD-RSH-CAM's gap passes into these energies. Stiff modes rule the phonons' mean energy, so the Huang–Rhys factor is a lower bound. This isn't the light of a transition within Mo's own d or f shells, which wasn't calculated. This hybrid's light wasn't checked against measurement.", "Where Mo has a partly filled d or f shell, its levels are less sure, since its starting structures and spins come from semilocal functionals, and a hybrid too can misplace such a shell. At a charge of +6 the correction for the cell's size is 3.1 eV. It takes the charge as a point, and hasn't been tested here at so high a charge, so what rests on that state is less sure than usual.", "In r²SCAN another spin lay about as low at a charge of +2. The hybrid may not have been run with that spin, so such a charge may be more stable than it seems here.", "This defect has no settled list of stable charges in HSE06 or DD-RSH-CAM, so the functionals aren't compared on those, or on whether it has donor or acceptor levels. Of the levels that can be compared, (+5/+4) differs most: r²SCAN, HSE06 and DD-RSH-CAM put it 67%, 71% and 62% of the way up their gaps, and differ by 9% of the gap. Levels that aren't settled in r²SCAN, HSE06 or DD-RSH-CAM are left out of this comparison, and the functionals may differ more on those. These results aren't independent: each hybrid starts from r²SCAN's structures and spins and tries no other charge, and r²SCAN takes HSE06's band edges.", "Across a series of dopants between the atoms in this crystal, r²SCAN, HSE06 and DD-RSH-CAM mostly agree on the trend of the levels that all three give as values. Among 14 dopants, 55 pairs of those levels have the same charges and lie at least 5% of the gap apart in some functional, and all three put 48 of these pairs in the same order. That leaves out any level that one of them doesn't settle, on which they may agree less. On whether a dopant can turn positive, negative, both or neither anywhere in the gap, they agree for 9 of the 9 whose stable charges all three give."]}, "run_times": {"this_property": ["Our DFT code, r²SCAN DFPT permittivity and Born charges with their ground state (6 atoms, 200 k-points, further k-points of its own for the field's response): 10 s on 4 vCPUs (AMD EPYC).", "Our DFT code, RPA@r²SCAN dielectric matrix at one q-point with its ground state (6 atoms, 9 k-points, 614 empty bands, 150 eV screening cutoff): 5 s on 4 vCPUs (AMD EPYC).", "Our DFT code, DD-RSH-CAM single point (6 atoms, 147 k-points): 11 s on 16 vCPUs (AMD EPYC).", "Our DFT code, DD-RSH-CAM's screened stand-in single point with band energies (6 atoms, 147 k-points, bands at 5 k-points): 33 s on 16 vCPUs (AMD EPYC).", "Our DFT code, r²SCAN single point (6 atoms, 147 k-points): 3 s on 4 vCPUs (AMD EPYC).", "Our DFT code, HSE06 single point with band energies (6 atoms, 147 k-points, bands at 5 k-points): 23 s on 16 vCPUs (AMD EPYC).", "Our DFT code, r²SCAN single point with band energies (6 atoms, 243 k-points, bands at 4 k-points): 7 s on 4 vCPUs (AMD EPYC).", "Our DFT code, r²SCAN DFPT Γ-point phonons, permittivity and Born charges with their ground state (6 atoms, 200 k-points, further k-points of its own for the field's response): 23 s on 4 vCPUs (Intel Xeon).", "pydefect, finite-size charge corrections, 39 runs: 1 to 4 s each on 4 vCPUs (AMD EPYC), summing to 88 s.", "Its runs, timed or not, include those on the perfect crystal, and the semilocal search for the defect's structures."]}}